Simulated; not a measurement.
{"formula": "CsCa(NO2)3", "space_group": "R3", "property": "large polarons", "method": {"name": "r²SCAN, by Fröhlich's model and Feynman's solution of it, from the band masses, the Born charges and the vibrations at Γ", "program": "dft", "known_error": "In our tests on six simple semiconductors and halides, the electrons' coupling lay within 20% of the value that follows from measurements in five (listed by Devreese, arXiv:cond-mat/0004497) and was half of it in CuCl (whose measured phonon we took from memory), and holes, edges of d or f bands and compounds of Pb, Bi or Po weren't tested."}, "notes": ["Masses are in electron masses, at the polar phonons' energy from each band edge, and α is the Fröhlich coupling. The model leaves out short-range forces, which can trap a carrier whatever its α.", "Here k is in the reciprocal vectors of the cell that is given.", "The remaining notes are on the crystal's structure and ground state.", "The gap in r²SCAN is typically 20 to 30% too narrow, by our tests."], "caution": "Some of these results are doubtful; see the notes after them.", "values": {"electron_frohlich_coupling": 9.37, "electron_polaron_binding_meV": null, "electron_polaron_mass_m_e": null, "hole_frohlich_coupling": 10.8, "hole_polaron_binding_meV": null, "hole_polaron_mass_m_e": null, "mean_longitudinal_polar_phonon_meV": 30}, "structure": {"cell": {"a": 7.803, "c": 9.616}, "sites": [["Cs", "3a", 0, 0, 0], ["Ca", "3a", 0, 0, 0.4661], ["N", "9b", 0.1744, 0.7939, 0.3122], ["O", "9b", 0.0088, 0.7756, 0.2835], ["O", "9b", 0.104, 0.3608, 0.4178]], "relaxed_in": "r²SCAN", "starting_structure": "a calculated one from the Materials Project"}, "ground_state": {"method": "r²SCAN", "program": "dft", "energy_above_hull_meV_per_atom": 108, "magnetic_order": "none"}, "notes_on_the_results": {"notes": ["ε∞ is 2.50 and ε₀ is 5.01, and 1/ε∞ − 1/ε₀, as a mean over directions, is 0.201. The longitudinal polar modes that screen most lie between 10 and 164 meV. One mean stands for them only roughly.", "Electrons, at the zone-boundary point k = (0.5, 0, 0.5): the conductivity mass is 3.9, and α uses ⟨√m⟩² = 4.0. Summed over the polar modes, α is 9.37, and with a mean phonon of 30 meV the length √(ħ/2mω) is 5.6 Å. The polaron is bound by 367 meV, and its mass is 400. The polaron's binding and mass count as no value, since so strongly coupled a carrier may well trap itself and hop, which a large polaron's model doesn't describe.", "Holes, at a point near k = (0, 0, 0.9): the conductivity mass is 5.2, and α uses ⟨√m⟩² = 5.4. Summed over the polar modes, α is 10.81, and with a mean phonon of 30 meV the length √(ħ/2mω) is 4.9 Å. The polaron is bound by 459 meV, and its mass is 1000. The polaron's binding and mass count as no value, since so strongly coupled a carrier may well trap itself and hop, which a large polaron's model doesn't describe."]}, "run_times": {"this_property": ["r²SCAN DFPT Γ-point phonons, permittivity and Born charges with their ground state (11 atoms, 54 k-points, further k-points of its own for the field's response): 15 s on 16 vCPUs (AMD EPYC).", "r²SCAN single point with band energies, 2 runs (11 atoms, 54 k-points): 8 s (bands at 133 k-points) and 13 s (bands at 189 k-points) on 16 vCPUs.", "Together these used 9.6 vCPU-minutes."]}}